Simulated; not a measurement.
{"formula": "Cu2Au4ZnIn", "space_group": "R-3m", "property": "Mössbauer parameters", "of": {"nucleus": "197Au"}, "method": {"name": "r²SCAN", "program": "dft", "known_error": "Those of linear gold(I) were 11 to 38% too small, and those of square-planar gold(III) up to 1.9 mm/s off, most of all where the measured one is near zero."}, "notes": ["Spin–orbit coupling is left out, which can move the gradients at and beside Au and In. In our tests it moved some heavy elements' by next to nothing, and Bi's in Bi₂Se₃ by over half."], "caution": "Some of these results are doubtful; see the notes after them.", "values": {"sites": {"Au1": {"isomer_shift_mm_per_s": null, "quadrupole_splitting_mm_per_s": 0.28, "Vzz_1e21_V_per_m2": 2.63, "asymmetry": 0, "Vzz_axis": "along c (along its bonds to Cu and Zn)"}, "Au2": {"isomer_shift_mm_per_s": null, "quadrupole_splitting_mm_per_s": 0.06}}}, "structure": {"cell": {"a": 4.477, "c": 22.14}, "sites": [["Cu", "6c", 0, 0, 0.2485], ["Au", "6c", 0, 0, 0.1178], ["Au", "6c", 0, 0, 0.3699], ["Zn", "3a", 0, 0, 0], ["In", "3b", 0, 0, 0.5]], "relaxed_in": "r²SCAN", "starting_structure": "a calculated one from the Alexandria database"}, "ground_state": {"method": "r²SCAN", "program": "dft", "energy_above_hull_meV_per_atom": 33, "magnetic_order": "none"}, "notes_on_the_results": {"notes": ["The parameters are for atoms at rest. Velocities are for the γ ray of 77.3 keV. The splitting has the sign of eQVzz, for the ground level's tabulated quadrupole moment Q of +547 mb (Stone, IAEA, INDC(NDS)-0833, 2021). A site's number counts its element's sites in the structure's order.", "At Au1 the isomer shift comes out as +2.36 mm/s.", "At Au1, a coarser mesh of k-points changes the quadrupole splitting by 0.03 mm/s.", "At Au2 the isomer shift comes out as +1.13 mm/s.", "At Au2, a coarser mesh of k-points changes the quadrupole splitting by 0.03 mm/s.", "So its gradient, in 10²¹ V/m², isn't given as a value: Vzz = +0.55 along c (along its bonds to Cu and In) and η = 0.", "By Löwdin's projections in the DFT code, Au1's d orbitals hold 9.73 electrons, and dxy + dx²−y² − (dxz + dyz)/2 − dz² is −0.02, with z along the axis of Vzz; Au2's d orbitals hold 9.77 electrons, and dxy + dx²−y² − (dxz + dyz)/2 − dz² is +0.02, with z along the axis of Vzz. These counts move charge from anions to cations, so they compare only between sites with like neighbours, and to about 0.03 electron. A positive imbalance makes Vzz more positive, but uneven p orbitals, which aren't counted, often outweigh it.", "The isomer shift is against a source in Pt, from the density at the nucleus by a straight line that is fitted to the measured shifts of 12 sites. It misses those by nearly a fifth of their range, so the shift isn't given as a value."]}, "run_times": {"this_property": ["r²SCAN single point with electric field gradients (8 atoms, 2,916 k-points): 92 s on 4 vCPUs (Intel Xeon).", "r²SCAN single point with electric field gradients on a coarser k-mesh as a check (8 atoms, 1,372 k-points): 17 s on 4 vCPUs (Intel Xeon).", "r²SCAN single point (8 atoms, 864 k-points): 25 s on 4 vCPUs (AMD EPYC).", "Together these used 8.9 vCPU-minutes."]}}